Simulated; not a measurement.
{"formula": "Ba5Co4MnO14", "space_group": "P2_1", "property": "relaxed structure and formation energy", "method": {"name": "r²SCAN+U (U = 2.3 eV on Co and 1.7 eV on Mn)", "program": "dft", "known_error": "On oxides and halides with a U in our tests, it missed measured formation enthalpies by 0.03 eV per atom and volumes by 1% on average. Its competing phases and elements may have used any of our builds. Put on one zero, their energies agreed within 0.13 meV per atom in nine of ten, but about one magnetic run in fifty ended in another state."}, "notes": ["DFT took every step of the relaxation. No distortion of lower symmetry was looked for, except any that an order of spins or orbitals brings, so the crystal may be unstable against one.", "The hull is built from a list of measured and predicted phases of these elements, in the same method. Most of those were relaxed by a learned potential and then loosely by DFT, which in a few left the potential's cell as it was.", "The energies of the metals with a U, and of O₂, F₂ and Cl₂, each have a shift that is fitted to measured formation enthalpies.", "A label such as Ba1 counts that element's sites, in the structure's order.", "The formation energy is relative to bcc Ba, Co's fitted energy, Mn's fitted energy and O₂'s fitted energy.", "In our tests on oxides, the gap in r²SCAN with a U missed measured ones by 0.5 eV on average, and was about as often too wide as too narrow.", "r²SCAN+U can choose the wrong magnetic order, or give one to a crystal that really has none."], "caution": "Some of these results are doubtful; see the notes after them.", "values": {"formation_energy_eV_per_atom": -2.106, "energy_above_hull_meV_per_atom": 14, "band_gap_eV": 0.71, "density_g_per_cm3": 6.01, "volume_Å3_per_atom": 13.84, "magnetic_order": "ferrimagnetic", "kind_of_order_is_decided_in_this_method": false, "net_moment_μB_per_formula_unit": 7.0, "dimensions_of_bonding": 3, "is_polar": true, "nearest_neighbours_Å": {"Co–O": 1.74, "Mn–O": 1.87, "Ba–O": 2.64}, "neighbours": {"Ba1 and Ba4": "10 O at 2.64 to 2.92 Å", "Ba2 and Ba5": "12 O at 2.82 to 3.26 Å [BaO₁₂ anticuboctahedron]", "Ba3": "12 O at 2.80 to 3.50 Å, 1 Co at 3.47 Å and 1 Mn at 3.51 Å", "Co1 and Co4": "4 O at 1.74 to 1.83 Å [CoO₄ tetrahedron, angles 107 to 114°]", "Co2": "6 O (3 at 1.90 and 3 at 1.93 Å) [CoO₆ octahedron, angles 81 to 99°]", "Co3": "6 O at 1.90 to 1.99 Å [CoO₆ octahedron, angles 82 to 96°]", "Mn": "6 O (3 at 1.87 and 3 at 1.96 Å) [MnO₆ octahedron, angles 84 to 94°]", "O1 and O14": "1 Co at 1.74 Å and 4 Ba (1 at 2.64 to 2.68 and 3 at 3.05 to 3.50 Å)", "O2, O6, O7 and O11": "1 Co at 1.82 to 1.93 Å, 1 Mn at 1.87 to 1.96 Å (Co–O–Mn 81 to 168°) and 4 Ba at 2.69 to 3.23 Å", "O3, O8 and O9": "2 Co at 1.90 to 1.91 Å (81° apart) and 4 Ba at 2.67 to 2.86 Å", "O4 and O13": "2 Co at 1.80 to 1.97 Å (166 to 170° apart) and 4 Ba at 2.81 to 3.16 Å", "O5": "2 Co at 1.81 and 1.99 Å (162° apart) and 4 Ba (3 at 2.80 to 2.85 and 1 at 3.26 Å)", "O10": "1 Co at 1.83 Å, 1 Mn at 1.96 Å (Co–O–Mn 163°) and 4 Ba at 2.84 to 3.25 Å", "O12": "1 Mn at 1.87 Å, 1 Co at 1.93 Å (Mn–O–Co 81°) and 4 Ba (1 at 2.69, 1 at 2.84 and 2 at 2.87 Å)"}, "shortest_distances_of_other_pairs_Å": {"Co–Co": 2.47, "Co–Mn": 2.47, "Ba–Co": 3.32, "Ba–Mn": 3.39, "Ba–Ba": 3.73}, "lowest_mixture_of_other_formulas": [{"formula": "Ba8Co7O21", "space_group": "Cc", "share_of_atoms": 0.679, "formation_energy_eV_per_atom": -2.042, "structure_is_from": "the Materials Project"}, {"formula": "Ba4Mn3O10", "space_group": "Cmce", "share_of_atoms": 0.236, "formation_energy_eV_per_atom": -2.608, "structure_is_from": "the Materials Project"}, {"formula": "Co3O4", "space_group": "Fd-3m", "share_of_atoms": 0.076, "formation_energy_eV_per_atom": -1.309, "structure_is_from": "the Materials Project"}, {"formula": "Ba2Co2O5", "space_group": "P2_1", "share_of_atoms": 0.009, "formation_energy_eV_per_atom": -2.057, "structure_is_from": "our own calculations"}], "energy_above_that_mixture_meV_per_atom": 14, "lower_form_from_a_second_start": {"space_group": "P2_1", "cell": {"a": 9.832, "b": 5.696, "c": 11.862, "beta": 89.87}, "sites": [["Ba", "2a", 0.0805, -0.0079, 0.224], ["Ba", "2a", 0.0842, 0.9989, 0.5868], ["Ba", "2a", 0.2485, 0.4621, 0.9999], ["Ba", "2a", 0.4172, -0.0086, 0.7755], ["Ba", "2a", 0.417, 1, 0.4126], ["Co", "2a", 0.0865, 0.9888, 0.8697], ["Co", "2a", 0.2505, 0.4995, 0.5012], ["Co", "2a", 0.2524, 0.4931, 0.7106], ["Co", "2a", 0.4177, -0.0116, 0.1297], ["Mn", "2a", 0.2481, 0.4916, 0.2907], ["O", "2a", 0.0762, 1.0805, 0.0084], ["O", "2a", 0.0877, 0.4956, 0.2048], ["O", "2a", 0.1063, 0.5009, 0.6037], ["O", "2a", 0.1715, 0.7319, 0.8103], ["O", "2a", 0.1715, 0.2505, 0.7917], ["O", "2a", 0.1766, 0.7183, 0.4023], ["O", "2a", 0.1755, 0.2779, 0.3989], ["O", "2a", 0.3238, 0.2813, 0.5988], ["O", "2a", 0.3223, 0.7173, 0.6063], ["O", "2a", 0.3297, 0.2502, 0.2068], ["O", "2a", 0.3287, 0.7356, 0.1969], ["O", "2a", 0.3968, 0.5001, 0.4], ["O", "2a", 0.4112, 0.4908, 0.796], ["O", "2a", 0.4248, 1.0813, 0.9912]]}}, "structure": {"cell": {"a": 9.826, "b": 5.675, "c": 11.912, "beta": 90.03}, "sites": [["Ba", "2a", 0.0781, 0, 0.2276], ["Ba", "2a", 0.0863, 0.997, 0.5766], ["Ba", "2a", 0.2521, 0.5189, 0.9981], ["Ba", "2a", 0.4121, 0.0012, 0.7699], ["Ba", "2a", 0.4195, 0.998, 0.423], ["Co", "2a", 0.0839, 0.9994, 0.861], ["Co", "2a", 0.2498, 0.4975, 0.4996], ["Co", "2a", 0.2504, 0.4987, 0.7068], ["Co", "2a", 0.4171, 0.0013, 0.1397], ["Mn", "2a", 0.2498, 0.4995, 0.2923], ["O", "2a", 0.0863, 0.9735, 0.0061], ["O", "2a", 0.0897, 0.5035, 0.1947], ["O", "2a", 0.1033, 0.4969, 0.6032], ["O", "2a", 0.1683, 0.7495, 0.7993], ["O", "2a", 0.1693, 0.2611, 0.8096], ["O", "2a", 0.1761, 0.7185, 0.3928], ["O", "2a", 0.1767, 0.2775, 0.3915], ["O", "2a", 0.3236, 0.2771, 0.6032], ["O", "2a", 0.3243, 0.7188, 0.602], ["O", "2a", 0.3295, 0.2629, 0.1923], ["O", "2a", 0.3306, 0.7463, 0.1987], ["O", "2a", 0.397, 0.4974, 0.3923], ["O", "2a", 0.4134, 0.5049, 0.8033], ["O", "2a", 0.4197, 0.9814, 0.9943]], "relaxed_in": "r²SCAN+U (U = 2.3 eV on Co and 1.7 eV on Mn)", "before_relaxation": {"source": "a calculated one from the Materials Project", "space_group": "P2_1/m", "cell": {"a": 10.017, "b": 5.79, "c": 12.09, "beta": 90.05}, "sites": [["Ba", "2e", 0.0799, 0.25, 0.2713], ["Ba", "2e", 0.0848, 0.25, 0.9215], ["Ba", "2e", 0.4133, 0.25, 0.7304], ["Ba", "2e", 0.4182, 0.25, 0.0777], ["Ba", "2e", 0.7514, 0.25, 0.4988], ["Co", "2e", 0.082, 0.25, 0.6366], ["Co", "2e", 0.415, 0.25, 0.3617], ["Co", "2e", 0.7498, 0.25, 0.0013], ["Co", "2e", 0.751, 0.25, 0.2025], ["Mn", "2e", 0.7502, 0.25, 0.794], ["O", "2e", 0.0815, 0.25, 0.4926], ["O", "2e", 0.4148, 0.25, 0.5054], ["O", "2e", 0.5826, 0.25, 0.3082], ["O", "2e", 0.6035, 0.25, 0.8952], ["O", "2e", 0.9021, 0.25, 0.0981], ["O", "2e", 0.9117, 0.25, 0.6959], ["O", "4f", 0.1676, 0.5042, 0.6925], ["O", "4f", 0.1764, 0.5295, 0.1046], ["O", "4f", 0.3246, 0.5253, 0.9002], ["O", "4f", 0.3309, 0.5057, 0.3044]]}}, "notes_on_the_results": {"notes": ["A second start reached a lower form with another magnetic state, so the kind of order isn't decided.", "The crystal's relaxation began in space group P2_1/m with 48 atoms in the primitive cell, and didn't keep that symmetry.", "Through its 10 to 12 O, each Ba shares faces with 6 to 7 Ba, 1 to 6 Co and 1 to 2 Mn, edges with 0 to 6 Ba and 0 to 6 Co, and corners with 6 to 9 Ba, 0 to 4 Co and 0 to 2 Mn. Through its 4 to 6 O, each Co shares faces with 1 to 7 Ba, 0 to 1 Co and 0 to 1 Mn, edges with 0 to 6 Ba, and corners with 1 to 6 Ba, 0 to 3 Co (Co–O–Co 162 to 170°) and 0 to 2 Mn. Through its 6 O, Mn shares faces with 7 Ba and 1 Co, and corners with 3 Ba and 3 Co.", "Started from a learned potential's guess instead, DFT relaxes the crystal into another form, with space group P2_1 and 13.84 Å³ per atom, which is 6 meV per atom lower, and which the energy above the hull doesn't count. That form is ferromagnetic, with moments of up to 2.68 μB within atomic spheres.", "Neighbours in that form: Ba1 and Ba4 have 10 O at 2.61 to 2.88 Å. Ba2 and Ba5 have 12 O at 2.84 to 3.18 Å [BaO₁₂ anticuboctahedron]. Ba3 has 10 O at 2.76 to 3.29 Å [2 more O at 3.91 to 3.93 Å]. Co1 and Co4 have 4 O at 1.73 to 1.95 Å [CoO₄, with angles of 98 to 131°]. Co2 has 6 O at 1.85 to 1.90 Å [CoO₆ octahedron, angles 82 to 98°]. Co3 has 6 O at 1.86 to 1.97 Å [CoO₆ octahedron, angles 80 to 95°]. Mn has 6 O at 1.88 to 1.98 Å [MnO₆ octahedron, angles 79 to 95°]. O1 and O14 have 1 Co at 1.73 Å and 3 Ba (2 at 2.61 to 2.78 and 1 at 3.26 to 3.29 Å). O2, O6, O7, O10, O11 and O12 have 1 Mn at 1.88 to 1.98 Å, 1 Co at 1.86 to 1.95 Å (Mn–O–Co 81 to 176°) and 4 Ba at 2.77 to 3.09 Å. O3, O8 and O9 have 2 Co at 1.85 to 1.92 Å (82° apart) and 4 Ba at 2.71 to 2.95 Å. O4, O5 and O13 have 2 Co at 1.83 to 1.97 Å (166 to 177° apart) and 4 Ba at 2.83 to 3.18 Å. The shortest Co–Co distance is 2.48 Å, Co–Mn 2.50 Å, Ba–Co 3.36 Å, Ba–Mn 3.38 Å and Ba–Ba 3.87 Å.", "The other values and the later notes are of the crystal, and not of that form.", "Another structure of this formula, one from the Materials Project in space group P2_1/m, is level with the crystal, and has nearly the same volume.", "The magnetic order is undecided, since the lowest states are too close to rank with confidence.", "The gap depends on the order: in r²SCAN+U and on the same k-points, another state, with opposed spins and no net moment, has a gap that is 0.07 eV wider.", "Occupations of the d shells' natural orbitals, out of 1 for each spin, with U = 2.3 eV on Co and 1.7 eV on Mn: Co1, majority 1.00 × 2, 0.99 × 3 and minority 0.43, 0.42, 0.40, 0.39, 0.35; Co4, majority 1.00 × 2, 0.99 × 3 and minority 0.43, 0.42, 0.41, 0.39, 0.33; Co2, majority 0.99 × 3, 0.36 × 2 and minority 0.99 × 2, 0.98, 0.34 × 2; Co3, majority 1.00 × 3, 0.37, 0.36 and minority 0.98, 0.97, 0.96, 0.32, 0.31. Other sites are left out.", "Whether the band gap is direct is left open, since the calculated cell is nearly 2 copies of a smaller one, whose bands it folds together."]}, "run_times": {"relaxation_and_ground_state": ["The learned potential PET-OMat, first guess at the structure, which DFT may not use (48 atoms): 15 s on 4 vCPUs (AMD EPYC).", "r²SCAN+U single point, 21 runs (48 atoms, spin-polarised): from 79 s to 11 min (both of those: 16 k-points) on 4 vCPUs, summing to 91 min.", "r²SCAN+U single point, 3 runs (48 atoms, spin-polarised): from 1.7 min (16 k-points) to 2.5 min (64 k-points) on 16 vCPUs, summing to 6.4 min.", "r²SCAN+U search for the lowest filling of the orbitals (48 atoms, 4 k-points, spin-polarised, light settings): 2.3 min on one H100 GPU.", "r²SCAN+U search for the lowest filling of the orbitals, 4 runs (48 atoms, 4 k-points, spin-polarised, light settings): 2.6 to 29 min each on 16 vCPUs, summing to 58 min.", "r²SCAN+U single point, with its SCF unconverged (48 atoms, 16 k-points, spin-polarised): 13 min on 4 vCPUs (AMD EPYC 9R45).", "r²SCAN+U single point, 11 runs (spin-polarised): from 3.0 min (48 atoms, 16 k-points, light settings) to 24 min (48 atoms, 16 k-points) on 16 vCPUs, summing to 2.2 h.", "r²SCAN+U single point, 3 runs (48 atoms, 16 k-points, spin-polarised): 4.2 to 13 min each on 4 vCPUs, summing to 21 min.", "r²SCAN+U single point (48 atoms, 16 k-points, spin-polarised): 20 s on one H100 GPU.", "r²SCAN+U relaxation, 2 runs (36 k-points, spin-polarised): 8 s (48 atoms, 8 steps) and 26 s (96 atoms, 2 steps) on one H100 GPU.", "r²SCAN+U relaxation (48 atoms, 16 k-points, spin-polarised, 6 steps): 5.0 min on 4 vCPUs (Intel Xeon 6975P-C).", "r²SCAN+U relaxation, 5 runs (spin-polarised): from 2.5 min (48 atoms, 60 k-points, 2 steps) to 20 min (96 atoms, 18 k-points, 18 steps) on 16 vCPUs (AMD EPYC), summing to 34 min.", "r²SCAN+U single point, 205 runs: from 9 s (48 atoms, 16 k-points, light settings) to 15 min (96 atoms, 18 k-points, spin-polarised, light settings) on 16 vCPUs, summing to 7.0 h.", "r²SCAN+U relaxation, 19 runs: from 28 s (48 atoms, 36 k-points, spin-polarised, 2 steps) to 24 min (48 atoms, 60 k-points, spin-polarised, 27 steps) on 16 vCPUs, summing to 1.8 h.", "r²SCAN+U search for the lowest filling of the orbitals, with its SCF unconverged (48 atoms, 4 k-points, spin-polarised, light settings): 9.6 min on 4 vCPUs (Intel Xeon 6975P-C).", "r²SCAN+U single point with band energies, 2 runs (48 atoms, 72 k-points, spin-polarised): 4.5 min (bands at 29 k-points) and 8.5 min (bands at 88 k-points) on 16 vCPUs (Intel Xeon).", "Together these used 215 vCPU-hours and 3.2 min of an H100."]}}